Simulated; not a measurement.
{"formula": "LaRuSn3", "space_group": "I4mm", "property": "Mössbauer parameters", "of": {"nucleus": "119Sn"}, "method": {"name": "r²SCAN", "program": "dft", "known_error": "In our tests its isomer shifts missed 27 measured ones by 0.12 mm/s on average, and its splittings were typically a quarter off, and too large for tin(II)."}, "notes": ["The parameters are for atoms at rest. Velocities are for the γ ray of 23.87 keV. The splitting has the sign of eQVzz, for the excited level's tabulated quadrupole moment Q of −132 mb (Stone, IAEA, INDC(NDS)-0833, 2021). A site's number counts its element's sites in the structure's order.", "The isomer shift is against CaSnO₃ or SnO₂, from the density at the nucleus by a straight line that is fitted to the measured shifts of 27 sites. How well it ranks similar crystals hasn't been tested.", "Spin–orbit coupling is left out, which can move the gradients at and beside Sn. In our tests it moved some heavy elements' by next to nothing, and Bi's in Bi₂Se₃ by over half."], "caution": "The crystal's structure or ground state is in some doubt; see the notes after the results.", "structure": {"cell": {"a": 4.769, "c": 11.064}, "sites": [["La", "2a", 0, 0, 0], ["Ru", "2a", 0, 0, 0.3325], ["Sn", "2a", 0, 0, 0.5596], ["Sn", "4b", 0, 0.5, 0.2405]], "relaxed_in": "r²SCAN", "starting_structure": "a calculated one from the Alexandria database"}, "values": {"sites": {"Sn1": {"isomer_shift_mm_per_s": 2.07, "quadrupole_splitting_mm_per_s": 1.2, "Vzz_1e21_V_per_m2": -14.5, "asymmetry": 0, "Vzz_axis": "along c (towards a neighbouring Ru)"}, "Sn2": {"isomer_shift_mm_per_s": 2.0, "quadrupole_splitting_mm_per_s": -2.43, "Vzz_1e21_V_per_m2": 27.8, "asymmetry": 0.58, "Vzz_axis": "at right angles to c"}}, "mean_isomer_shift_mm_per_s": 2.02}, "ground_state": {"method": "r²SCAN", "program": "dft", "energy_above_hull_meV_per_atom": 42, "magnetic_order": "none"}, "notes_on_the_results": {"notes": ["By Löwdin's projections, Sn1's valence shell holds 1.41 s and 2.73 p electrons, of which the p orbital along the axis of Vzz holds 0.95 electrons, and the two across it 0.89 each on average; Sn2's valence shell holds 1.40 s and 2.60 p electrons, of which the p orbital along the axis of Vzz holds 0.70 electrons, and the two across it 0.95 each on average. These counts move charge from anions to cations, so they compare only between sites with like neighbours, and to about 0.03 electron. In our tests such counts followed large changes of a gradient, but not always those of about 10%. In a few test crystals an s electron was worth about +3.6 mm/s of shift, and a p electron −0.4.", "The remaining notes are on the crystal's structure and ground state.", "The crystal lies 42 meV per atom above another structure of this formula, a measured one (COD 1523524) in space group Pm-3n."]}, "run_times": {"this_property": ["r²SCAN single point with electric field gradients, 2 runs (5 atoms): 18 s (1,600 k-points) and 31 s (3,200 k-points) on 4 vCPUs (AMD EPYC).", "r²SCAN single point (5 atoms, 864 k-points): 26 s on 4 vCPUs (AMD EPYC).", "Together these used 5.0 vCPU-minutes."]}}